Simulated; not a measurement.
{"title": "A matched pair for the selective deposition of Mo: Mo(CO)₆, with MeSH as the inhibitor, on Mo(110) and on SiO₂", "precursor": "Mo(CO)₆ [hexacarbonylmolybdenum]", "inhibitor": "MeSH [methanethiol]", "co-reactant": "H₂ [hydrogen]", "series": ["Selective deposition: Mo(CO)₆ [hexacarbonylmolybdenum], after each inhibitor, on two surfaces. The first is bare Mo(110), and the second is amorphous SiO₂ with 4.1 OH per nm²"], "method": "Plane-wave PAW DFT, on periodic slabs. Learned potentials quenched any glass and proposed the poses and paths, and r²SCAN+rVV10 refined the lowest, so it gives the structures, bond lengths and charges. The other functionals' energies are single points on those structures, with hybrids only where the slab has a gap. A lower pose or path may exist, and only a few sorts of first reaction were searched. On a layer those were up to three sorts at what is left of the surface, and one attack on the inhibitor.", "known_errors": "Such calculations failed our test of whether they predict a measured selectivity. A kinetic rule, which we fixed beforehand, turned their energies into a call of growth on one surface, on the other, or with no selectivity. It was right for 22 of 50 published cases (44%), where always saying “no selectivity” is right for 25. Of the 25 selective cases it got 6 and had 3 backwards, and it called 9 of the other 25 selective. Where all the functionals agreed it was right for 19 of 38. On 24 further cases it got 11, as does that same guess. This tests the slabs, the energies and that rule together, and says nothing of any one energy's accuracy. The simpler comparisons of rates that are given here weren't tested themselves, and neither they nor the methods' agreement should be read as a forecast of whether or where a film grows. Each surface is one small, ideal patch, which is taken to stay as it is. A rate is that of the most reactive site that was found, however scarce, so a face with few such sites can seem as reactive as one with many. Steps, grain boundaries, dirt, later reactions, the precursor's decomposition in the gas and the growth of nuclei are left out, so a ratio of first steps' rates isn't a film's selectivity. This method's transition states missed our check against measurements: r²SCAN+rVV10 put 18 of 19, mostly of small molecules on silicon and metals, lower against the gas than experiments do, and was off by 0.38 eV on average (76% of their mean size, or 3.7 decades in a rate at 250 °C), and rev-vdW-DF2 by 0.30 eV (59%). A second check judged r²SCAN+rVV10's mean errors by pass marks that we fixed beforehand. Its measurements are mostly of small molecules, and its desorptions mostly of weakly bound ones, near 200 K. The 55 free-energy barriers to desorption from metals were 22% off, mostly too high, which passes, but is no better than guessing one value for all (rev-vdW-DF2 was 30% off, mostly too low, and misses). Without Au and Ag r²SCAN+rVV10's error is 32%, which would miss. The 31 on bare oxides and graphite were 18% off, which passes (rev-vdW-DF2 was 29% off, and misses). The 20 prefactors of desorption were 1.5 decades off, mostly too high, which only just passes, but is no better than guessing one value for all. The 16 free-energy barriers to a first reaction on metals were 26% off, mostly too low, which misses (rev-vdW-DF2 was 26% off, mostly too low, and misses). The 14 free-energy barriers to a layer's decomposition on metals were 51% off, mostly too high, which misses, and is no better than guessing one value for all (rev-vdW-DF2 was 50% off, and misses). The worst was four times too high, in a perfect layer that left its fragments no free site, and 3 more layers gave no value. The 10 chances that a precursor reacts at a collision were 4.2 decades off, too high in 8, which misses, and is no better than guessing one value for all (rev-vdW-DF2 was 4.0 decades off, too high in 8, and misses). About half of those references are our estimates from the dose that saturates a face, whereas the calculation is for its best site. The 12 chances that H₂ or CH₄ reacts at a collision with a metal were 1.6 decades off, too high in 12, which passes (rev-vdW-DF2 was 1.0 decades off, too high in 10, and passes). The 43 full layers' densities were 27% off, which misses. On metals the outcome was right for 42 of 43 molecules that react on heating, and 18 of 27 that leave whole, which misses. Another 5 of its slowest cases hadn't ended. No rate was checked for a precursor of Mo, Ru or Hf, on a native oxide, or for any precursor on a layer. The SiO₂ slab isn't in its lowest form. The values here count from the slab as it was prepared, unless they say otherwise.", "definitions": "Energies are electronic ones, in eV, with no zero-point term. A binding energy, a top and a reaction energy count from the surface and the molecule apart, and are negative where they lie lower. A reaction's top is its highest saddle, or what stands in for one, and its products may lie higher still. Its barrier is that top above the whole molecule's bound state, as it's given. No barrier was searched between that state and the gas or a path's start, so the desorption barrier is taken as the binding's size. A reaction's values are those of the site where its path was followed, and its product may lie lower at another. A table of the fastest reaction's rates takes each method's own fastest at each temperature. But on a layer each reaction's way in from the gas was followed too, and gives the top where it's the harder step. A layer's loss counts from the intact layer, with any co-reactant apart. It's that of one of the better-held molecules, so a weaker one may go sooner, and the last ones later. A method that has no value for it is given r²SCAN+rVV10's in the fates. Those and the uptakes are a freshly dosed layer's, before any co-reactant. A star marks what is bound to the surface, and ·H a molecule or ligand that has taken up a hydrogen.", "rates": {"about": "Rates are by transition-state theory, from each named method's energies on r²SCAN+rVV10's structures, with a value for each temperature. The spread is the range of the methods' logarithms. rev-vdW-DF2 and optB88-vdW are close kin, so their agreement shows little. Gases are ideal, with their translation, rigid rotation, symmetry number and spin. Calculated vibrations are r²SCAN+rVV10's harmonic ones, of the whole molecule and of the surface's light atoms that it engages. A small imaginary one counts as real, and any under 50 cm⁻¹ is raised to that. Vibrations from the clean face are r²SCAN+rVV10's harmonic ones for the same sort of state without the inhibitor, so they leave out any entropy that crowding takes. Estimated vibrations come from a rule of ours, which turns a gas's rigid motions into soft vibrations and is fitted to calculated ones, so their prefactors are only typical ones. On 919 calculated states, most of them outside that fit, it misses the free energy's thermal part by 12% on average (about 13-fold in a rate at 280 °C), and by far more with bulky ligands, so it's shifted to match a like calculated state where there is one. For a bulky precursor that is bonded or reacting on an insulator's layer, that shift instead comes from fits of ours to how tightly its structure is held, made on about 4,000 calculated states. With each face left out in turn, they miss those states' thermal part by 5% on average (about threefold in a rate at 250 °C). They're less sure in the most crowded states, and at a top that is no saddle. On a conductor's layer the same fits are used, and are less sure, since they were made on insulators. They're corrected there by half of their mean miss on the clean face, for that precursor or else for others. Every site is taken to cover 0.2 nm², to match the calculated one, to ignore its neighbours and to trap each molecule that strikes it while it's empty. Desorption follows from that by detailed balance. “At once” marks a constant over kT/h, about 10¹³ s⁻¹, where this theory fails and no spread is given. A reaction's rate is how fast an unreacted site is converted for good, if that were its only reaction. A product can fall back until its by-product leaves, or until a further step uses it up, which is assumed to take a second. Only the time that a site spends unreacted is counted, so a rate can exceed that step's. A reaction with no barrier, whose product lies below the bound molecule, is taken straight from the gas, with no wait as that molecule, so its rate is an upper limit. A layer's group that leaves as a molecule counts as lost only once it's in the gas. An H atom that splits off an arriving molecule on a metal is assumed not to return. The rate includes the wait for a molecule, so it can't exceed the collisions, and methods that all reach that limit may still differ on the barrier. Tunnelling, other conformers and a weakly bound molecule's free gliding are left out, so the spread isn't the whole error. These are single steps on an ideal face, and not rates of growth.", "celsius": [150, 250, 350], "pressures_Pa": {"precursor": 10, "inhibitor": 100, "co-reactant": 100}}, "surfaces": {"Mo(110)": {"is": "bare Mo(110)", "work_function_eV": {"r²SCAN+rVV10": 4.74}}, "SiO₂": {"is": "amorphous SiO₂ with 4.1 OH per nm²", "note": "This is one patch of 1.5 nm² of one glass, whose sites differ from each other and from other patches'. It has strained small rings, and hollows about 5 Å deep.", "slab's_band_edges_from_the_vacuum_eV": {"r²SCAN+rVV10": {"highest_filled": -8.15, "lowest_empty": -1.93}, "HSE06-D3(BJ)": {"highest_filled": -9.09, "lowest_empty": -1.75}}}}, "precursor_on_the_clean_surfaces": {"Mo(110)": {"doubts": ["Some of these results are doubtful; see the notes after them."], "whole_molecule": {"held_by": "9 bonds between its C and the face's Mo, 4 bonds between its Mo and the face's Mo and 5 bonds between its O and the face's Mo", "shortest_distances_Å": {"its C to the face's Mo": 2.02, "its Mo to the face's Mo": 2.69, "its O to the face's Mo": 2.12}, "its_most_stretched_bond": "Mo–C, by 22%", "bader_charge_of_the_bound_molecule_e": -3.18, "binding_energy_eV": {"r²SCAN+rVV10": -5.35, "rev-vdW-DF2": -4.77, "optB88-vdW": -4.51, "spread": "0.84 eV (16%)"}, "vibrations": "calculated", "desorption": {"log10_prefactor_per_second_at_250_C": 20.0, "log10_rate_constant_per_second": {"r²SCAN+rVV10": [-44.3, -32.0, -23.7], "rev-vdW-DF2": [-37.4, -26.4, -19.0], "optB88-vdW": [-34.3, -23.9, -16.9], "spread": [10.0, 8.1, 6.8]}}}, "fastest_reaction_by_r²SCAN+rVV10_at_250_C": {"equation": "Mo(CO)₆ → Mo(CO)₅* + CO*", "doubts": ["Some of these results are doubtful; see the notes after them."], "sort": "scission of its Mo–CO bond", "lengths_at_its_top_Å": {"Mo–C, parting": 2.7}, "bader_charge_of_the_gas's_atoms_at_its_end_e": -3.06, "reaction_energy_eV": {"r²SCAN+rVV10": -5.92, "rev-vdW-DF2": -5.3, "optB88-vdW": -5.03, "spread": "0.89 eV (15%)"}, "vibrations": "calculated", "log10_prefactor_per_second_at_250_C": 12.5, "notes_on_the_results": {"doubts": ["One of its bonds parts where no saddle was located, so its saddle is that of another stage.", "Its reaction energy is that of a lower form of the product, to which no way was calculated."]}}, "notes_on_the_results": {"doubts": ["The bound molecule has a bond far longer than in the gas (Mo–C, by 22%), so it's only loosely called whole."]}}, "SiO₂": {"cell": "1.45 nm², 101 atoms before the gas, 1×1 k-points and 540 eV", "whole_molecule": {"held_by": "2 hydrogen bonds between its O and the face's H", "shortest_distances_Å": {"its O to the face's H": 1.9}, "bader_charge_of_the_bound_molecule_e": 0.0, "binding_energy_eV": {"r²SCAN+rVV10": -0.76, "rev-vdW-DF2": -0.64, "optB88-vdW": -0.95, "HSE06-D3(BJ)": -0.89, "ωB97M-V": -0.78, "spread": "0.31 eV (41%)"}, "vibrations": "calculated", "desorption": {"log10_prefactor_per_second_at_250_C": 17.6, "log10_rate_constant_per_second": {"r²SCAN+rVV10": [9.9, 11.4, 12.3], "rev-vdW-DF2": [11.3, 12.5, "at once"], "optB88-vdW": [7.5, 9.5, 10.8], "HSE06-D3(BJ)": [8.3, 10.1, 11.3], "ωB97M-V": [9.6, 11.1, 12.2], "spread": [3.8, 3.0, null]}}}, "fastest_reaction_by_r²SCAN+rVV10_at_250_C": {"equation": "Mo(CO)₆ → Mo(CO)₅* + CO", "sort": "loss of its CO to the gas", "lengths_at_its_top_Å": {"Mo–C, parting": 3.02, "Mo–O, forming": 2.88}, "reaction_energy_with_the_by_product_in_the_gas_eV": {"r²SCAN+rVV10": 0.25, "rev-vdW-DF2": 0.41, "optB88-vdW": 0.06, "HSE06-D3(BJ)": 0.16, "ωB97M-V": 0.05, "spread": "0.36 eV (144%)"}, "desorption_barrier_of_the_by_product_eV": {"r²SCAN+rVV10": 0.11, "rev-vdW-DF2": 0.09, "optB88-vdW": 0.14, "HSE06-D3(BJ)": 0.12, "ωB97M-V": 0.11, "spread": "0.05 eV (45%)"}, "vibrations": "calculated", "log10_prefactor_per_second_at_250_C": 13.3}}}, "inhibitor_on_the_clean_surfaces": {"Mo(110)": {"whole_molecule": {"held_by": "2 bonds between its S and the face's Mo", "shortest_distances_Å": {"its S to the face's Mo": 2.43}, "bader_charge_of_the_bound_molecule_e": -0.2, "binding_energy_eV": {"r²SCAN+rVV10": -1.8, "rev-vdW-DF2": -1.63, "optB88-vdW": -1.57, "spread": "0.23 eV (13%)"}, "vibrations": "calculated", "desorption": {"log10_prefactor_per_second_at_250_C": 17.2, "log10_rate_constant_per_second": {"r²SCAN+rVV10": [-3.1, 0.8, 3.4], "rev-vdW-DF2": [-1.1, 2.4, 4.8], "optB88-vdW": [-0.4, 3.0, 5.2], "spread": [2.7, 2.2, 1.8]}}}, "fastest_reaction_by_r²SCAN+rVV10_at_250_C": {"equation": "MeSH → CH₃S* + H*", "doubts": ["Some of these results are doubtful; see the notes after them."], "sort": "a reaction in which its S–H bond parts", "bader_charge_of_the_gas's_atoms_at_its_end_e": -1.07, "vibrations": "calculated", "notes_on_the_results": {"doubts": ["No barrier was found on the path to its product, so its rate is an upper limit."]}}, "other_reactions": [{"equation": "MeSH → SMe* + H*, by S–H scission"}, {"equation": "MeSH → CH₃S* + H*, by C–H scission", "doubts": ["Some of these results are doubtful; see the notes after them."], "notes_on_the_results": {"doubts": ["Its reaction energy is that of a lower form of the product, to which no way was calculated."]}}]}, "SiO₂": {"cell": "1.45 nm², 101 atoms before the gas, 1×1 k-points and 540 eV", "whole_molecule": {"held_by": "2 hydrogen bonds between its S and the face's H", "shortest_distances_Å": {"its S to the face's H": 2.36}, "bader_charge_of_the_bound_molecule_e": 0.07, "binding_energy_eV": {"r²SCAN+rVV10": -0.67, "rev-vdW-DF2": -0.67, "optB88-vdW": -0.79, "HSE06-D3(BJ)": -0.76, "ωB97M-V": -0.65, "spread": "0.14 eV (21%)"}, "vibrations": "calculated", "desorption": {"log10_rate_constant_per_second": {"r²SCAN+rVV10": [8.9, 10.2, 11.0], "rev-vdW-DF2": [8.9, 10.2, 11.1], "optB88-vdW": [7.5, 9.1, 10.1], "HSE06-D3(BJ)": [7.8, 9.3, 10.3], "ωB97M-V": [9.1, 10.4, 11.2], "spread": [1.6, 1.3, 1.1]}}}, "fastest_reaction_by_r²SCAN+rVV10_at_250_C": {"equation": "OH* + MeSH → SMe* + H₂O", "sort": "condensation of its S–H with the face's O–H group", "lengths_at_its_top_Å": {"S–H, parting": 1.8, "O–H, parting": 1.12, "Si–S, forming": 2.46, "H–O, forming": 1.06}, "reaction_energy_with_the_by_product_in_the_gas_eV": {"r²SCAN+rVV10": 0.76, "rev-vdW-DF2": 0.68, "optB88-vdW": 0.66, "HSE06-D3(BJ)": 0.65, "ωB97M-V": 0.76, "spread": "0.11 eV (14%)"}, "desorption_barrier_of_the_by_product_eV": {"r²SCAN+rVV10": 0.44, "rev-vdW-DF2": 0.37, "optB88-vdW": 0.46, "HSE06-D3(BJ)": 0.38, "ωB97M-V": 0.41, "spread": "0.09 eV (20%)"}, "vibrations": "calculated", "log10_prefactor_per_second_at_250_C": 10.8}, "other_reactions": [{"equation": "MeSH → SMe* + H*, by S–H scission, opening one of the face's Si–O bonds", "notes_on_the_results": {"doubts": ["At 250 °C its product mostly falls back.", "A path with a saddle 0.29 eV lower was passed over, for its poorer product or its other stages."]}}]}}, "inhibitor_layers": {"Mo(110)": {"form": "a layer of CH₃S from MeSH, held by S–Mo bonds (MeSH → CH₃S* + ½ H₂)", "doubts": ["Some of these results are doubtful; see the notes after them."], "height_Å": 4.2, "bonds_to_the_face": {"S–Mo": {"for_each_molecule": 2.8, "mean_Å": 2.46}}, "share_of_the_face_hidden_from_above": 0.98, "widest_opening_from_above_Å": 0.6, "widest_opening_with_one_missing_Å": 1.2, "energy_of_adding_the_first_eV": {"r²SCAN+rVV10": -2.74, "rev-vdW-DF2": -2.56, "optB88-vdW": -2.5, "spread": "0.24 eV (9%)"}, "loss_by_heat": {"equation": "CH₃S* → CH₃* + S*", "doubts": ["Some of these results are doubtful; see the notes after them."], "reaction_energy_eV": {"r²SCAN+rVV10": -0.16, "rev-vdW-DF2": -0.2, "optB88-vdW": -0.18, "spread": "0.04 eV (25%)"}, "vibrations": "calculated and estimated", "log10_rate_of_crossing_its_top_per_molecule_per_second": {"r²SCAN+rVV10": [4.9, 6.5, 7.5], "rev-vdW-DF2": [6.0, 7.3, 8.3], "optB88-vdW": [5.5, 7.0, 7.9], "spread": [1.1, 0.8, 0.8]}, "notes_on_the_results": {"doubts": ["By r²SCAN+rVV10 at 250 °C its product mostly falls back, so its rate of crossing is an upper limit on its decomposing by this path.", "In CH₃S* → CH₃* + S* nothing was followed to the gas. Its products lie where the path ended, which may be far above their lowest places. So the molecule may decompose nearly as fast as it crosses that top."]}}, "loss_by_H₂": {"equation": "CH₃S* + H₂ → MeSH + H*", "doubts": ["Some of these results are doubtful; see the notes after them."], "reaction_energy_with_the_by_product_in_the_gas_eV": {"r²SCAN+rVV10": 1.38, "rev-vdW-DF2": 1.26, "optB88-vdW": 1.24, "spread": "0.14 eV (10%)"}, "the_same_with_the_product_settled_to_a_lower_form_which_the_rates_do_not_use_eV": {"r²SCAN+rVV10": 0.88, "rev-vdW-DF2": 0.77, "optB88-vdW": 0.75, "spread": "0.13 eV (15%)"}, "vibrations": "calculated", "log10_rate_per_molecule_per_second": {"r²SCAN+rVV10": [-8.5, -6.2, -4.7], "rev-vdW-DF2": [-8.7, -6.5, -4.9], "optB88-vdW": [-9.4, -7.0, -5.4], "spread": [0.9, 0.8, 0.7]}, "notes_on_the_results": {"doubts": ["The layer is crowded, in that its weakest molecule gains 1.2 eV less than a lone one in r²SCAN+rVV10. Any one molecule's loss can relieve that, so a fast loss may only thin the layer."]}}, "notes_on_the_results": {"doubts": ["The program warned of the cell with 7 molecules (density in vacuum).", "The program warned of the cell with 8 molecules (density in vacuum).", "The program warned of the cell with 10 molecules (density in vacuum).", "The program warned of the cell with 11 molecules (density in vacuum).", "The program warned of the cell with 12 molecules (density in vacuum).", "The program warned of the cell with 13 molecules (density in vacuum).", "The program warned of the layer with a hole (density in vacuum)."]}}, "SiO₂": {"no_layer": "No layer was built, since by r²SCAN+rVV10 the whole molecule leaves within a second even at 100 °C, and no reaction that was found would leave a lasting product within an hour at 1 kPa and up to 400 °C."}}, "precursor_on_a_layer_with_one_molecule_missing": {"Mo(110)": {"note": "These take the layer as given, though r²SCAN+rVV10 doesn't show it to stay at 150 or 250 or 350 °C.", "cell": "1.54 nm², with 143 atoms in the slab and its layer, 2×2 k-points and a cutoff of 540 eV", "whole_molecule": {"held_by": "no bond or hydrogen bond, going by distances", "shortest_distances_Å": {"its C to an inhibitor's H": 2.62}, "height_of_its_Mo_above_the_undisturbed_layer's_highest_heavy_atom_Å": 3.0, "bader_charge_of_the_bound_molecule_e": -0.14, "binding_energy_eV": {"r²SCAN+rVV10": -0.49, "rev-vdW-DF2": -0.33, "optB88-vdW": -0.61, "spread": "0.28 eV (57%)"}, "vibrations": "estimated", "desorption": {"log10_prefactor_per_second_at_250_C": 16.4, "log10_rate_constant_per_second": {"r²SCAN+rVV10": [12.0, 12.8, "at once"], "rev-vdW-DF2": ["at once", "at once", "at once"], "optB88-vdW": [10.5, 11.7, 12.4]}}}, "other_reactions": [{"doubts": ["Its top is a structure with a sum of its reacting bonds' lengths held where, in DFT's own scan along that, the force on its spring changed sign.", "Some of these results are doubtful; see the notes after them."], "notes_on_the_results": {"doubts": ["Its top is a constrained structure, and no saddle.", "The search moved inhibitors by up to 1.9 Å across the face, and the energies include that. No barrier to those moves was calculated, so the layer may block more than this shows.", "Other bonds changed too, or an inhibitor was pushed up, and the energies include that."]}}]}}, "comparison": {"about": "These are calculated steps on ideal slabs, and no forecast of whether or where a film grows, even where the methods agree. A rule that we built on such steps called 22 of 50 published cases of selective deposition rightly (44%), where always saying “no selectivity” gets 25. What follows comes from the same states as the rates above. The precursor's uptake is how often an empty site gains it for at least a second. Where the bound molecule stays that long, every collision is assumed to count, less any that a calculated saddle before that state turns back. Otherwise it's the collisions times the chance of its likeliest reaction that leaves its central atom there. It has a range where a product can fall back or carry that atom off, or where the whole molecule, if it ignored its neighbours, would fill most sites but leaves within a second, as the further step that uses that state up takes a second or no time. Where r²SCAN+rVV10 has a by-product leave within that second, its calculated exit is the further step, and gives no range. By our own criterion the inhibitor stays where a lone molecule takes the layer's form within 100 s at 100 Pa, and then can't return to the gas within a second. A form that loses an H to a metal, or an acidic one to a bare metallic nitride's N or a metal's adsorbed O (whose hop to the metal is assumed), stays instead unless it's over 0.2 eV uphill in free energy, with that H adsorbed or gone as H₂ at 0.1 Pa, and always where we lack the H's energy. The layer is then taken to be complete, unless heat removes one of its molecules, or takes one over the top of a scission on a metal (other than a β hydrogen's), within a second, which may only thin it, and the precursor then has no rate. Nor has it where a form that wouldn't last crosses such a top, or loses one of two fragments other than H, sooner than it returns to the gas. Otherwise, where no form stays the surface is taken to be clean, though a few molecules may still break there, and where only another form does, whose layer wasn't calculated, the precursor has no rate. A layer is full by our own cut-off on what a further molecule gains, and a missing molecule's site is as it was before the inhibitor came. Further bonds, cross-links and reactions of a molecule's leftover ligands are left out, and only a few sorts of loss were searched. A form that has given off a by-product is assumed not to return, though on a hydroxylated oxide it might, by taking a neighbouring OH's proton.", "the_inhibitor's_fate": {"Mo(110)": {"r²SCAN+rVV10": ["thins or decomposes", "thins or decomposes", "thins or decomposes"], "rev-vdW-DF2": ["thins or decomposes", "thins or decomposes", "thins or decomposes"], "optB88-vdW": ["thins or decomposes", "thins or decomposes", "thins or decomposes"]}, "SiO₂": {"r²SCAN+rVV10": ["reacts too slowly to stay", "reacts too slowly to stay", "reacts too slowly to stay"], "rev-vdW-DF2": ["reacts too slowly to stay", "reacts too slowly to stay", "reacts too slowly to stay"], "optB88-vdW": ["reacts too slowly to stay", "reacts too slowly to stay", "reacts too slowly to stay"], "HSE06-D3(BJ)": ["reacts too slowly to stay", "reacts too slowly to stay", "reacts too slowly to stay"], "ωB97M-V": ["reacts too slowly to stay", "reacts too slowly to stay", "reacts too slowly to stay"]}}, "log10_of_the_precursor's_uptake_on_Mo(110)_over_that_on_SiO₂": {"without the inhibitor": {"r²SCAN+rVV10": [9.9, 8.8, 8.1], "rev-vdW-DF2": [11.6, 10.3, 9.3], "optB88-vdW": [7.1, 6.6, 6.2], "spread": [4.5, 3.7, 3.1]}}, "at_250_C": {"the inhibitor": "By r²SCAN+rVV10, on Mo(110) the inhibitor thins or decomposes, and on SiO₂ it reacts too slowly to stay. On Mo(110) heat breaks up a better-held molecule of the layer in very roughly 10^-6 s (CH₃S* → CH₃* + S*, -0.2 eV), though its fragments may rejoin. What that leaves can differ from the calculated gap.", "without the inhibitor": "By r²SCAN+rVV10, on Mo(110) the precursor binds by 5.4 eV and stays, and is assumed to be taken up at every collision, which is an upper limit, as any barrier on its way in is left out. On Mo(110) its bound state already has a bond far longer than in the gas, and so is partly reacted. On SiO₂ the precursor is taken up by reacting (Mo(CO)₆ → Mo(CO)₅* + CO), at about 10^-5 s⁻¹. Its calculated uptake is at least tenfold faster on Mo(110) by all 3 methods."}}, "run_times": {"about": "Measured hours of all the calculations that this pair draws on, most of which other records share. A card is a GPU.", "programs": ["dft", "dft", "PET-MAD-S 1.6.0", "simple-dftd3 1.7"], "r²SCAN+rVV10": {"core_hours": 1018.95}, "rev-vdW-DF2": {"core_hours": 175.92}, "optB88-vdW": {"core_hours": 161.85}, "HSE06-D3(BJ)": {"core_hours": 0.83, "card_hours": 0.06}, "ωB97M-V": {"core_hours": 2.18, "card_hours": 0.14}, "searches, and other runs": {"core_hours": 447.53, "card_hours": 0.23}}}